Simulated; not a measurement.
{"film": "amorphous In–Ga–Zn oxide (In:Ga:Zn = 2:1:1)", "defect": "an oxygen vacancy", "method": "Plane-wave PAW DFT in VASP 6.6.1, with the potentials In_d, Ga_d_GW, Zn, O and H, at 450 eV, in a periodic amorphous cell of about 72 metal atoms, made self-consistent at the one k-point (¼, ¼, ¼). Each run begins with a rough one in PBEsol, which in a charged cell gives a BRMIX warning, as it starts from neutral atoms. Every run is a single point at a structure that r²SCAN relaxed in our DFT code, in a cell that a learned potential had quenched. A defect's structure is a minimum from a search about one site. It needn't be the lowest there, nor its charge the stable one. The cell has one defect for about 100 O, and a uniform background cancels any charge. Its O are matched to the perfect film's by the least movement, which also names any vacant site, and a distance from the defect is from the nearest of that site and its H. The O K edge is the absorption of X-rays by one O's 1s electron, in the dipole approximation, as the mean of three polarisations. The cell is made self-consistent, without spin, with a whole 1s electron or half of one taken from that O and from the cell, in the meta-GGA r²SCAN or LAK. With that density held, the empty levels are found at four special k-points. A line's energy is its level, plus the cost in total energy of the whole hole in the same functional, plus one constant for each method, which puts crystalline ZnO's highest peak at 537.6 eV, the median of seven published spectra, which span 1.1 eV. Lines are Gaussians, 1 eV wide at half height, and there are no vibrations or excitations of a second electron. Everything is for 528 to 548 eV. The edge is where the cross-section first reaches 0.25 Mb, the mean energy is weighted by it, and a peak is a maximum that stands out by 3% of the highest. An initial-state shift is the depth of r²SCAN's 1s level with no hole, less the mean in the perfect cell. For that, the levels of the half of the atoms that lie furthest from the defect are aligned with the perfect cell's. The O is the hydroxyl's, or at a vacancy the one within 4 Å whose level the vacancy changes most, up or down. It's compared with the O at the same site of the perfect film. A film's spectrum would be the mean over all its O. In, Ga and Zn count as bonded to O within 2.65, 2.35 and 2.5 Å, and to H within 2.45, 2.2 and 2.25, and H to O within 1.3.", "film's_making": "The film is modelled by 8 cubic, periodic and stoichiometric cells of 171 atoms, with no surface and no hydrogen of their own. A learned potential cooled each from a melt, at 10 K/ps from 1,900 to 700 K, at no pressure. r²SCAN relaxed the cells to zero pressure, though a cube keeps a shear stress of about 1 GPa, and aged them: it put a vacancy (neutral, and +2) or a proton at each O, or a hydride beside each metal atom, relaxed, undid that and relaxed again, and kept any form that was over 0.04 eV lower with no O–O or metal–metal bond. A wider search can still find lower ones. A sputtered or ALD film isn't made so, and its structure may differ.", "known_errors": "At three sites in r²SCAN with a whole hole, a 3×3×3 mesh in place of the four k-points changed the cross-section by 1% on average, and moved the edge and peaks by at most 0.1 eV, though a faint peak can come or go. No larger cell was tried, and no second code has repeated a spectrum.", "lab_check": "Six measured peaks of crystalline β-Ga₂O₃, In₂O₃ and Mg(OH)₂ were compared with our nearest ones. On the scale that we had fixed beforehand, from the highest peaks of ZnO and MgO, r²SCAN's with a whole hole were 1.0 eV off on average, or 30% of the peaks' spacing, which misses our bar of 15%. That matched different peaks of MgO, so after seeing the spectra we set the scale here on ZnO alone. On it the miss is 0.5 eV (15%) with a whole hole in either functional, which is no fresh test. Half a hole does as well on the oxides, but gives no separate first peak in the hydroxide. The heights weren't checked, and we found no measured spectrum of a film like these or of a defect.", "series": "O K edges: oxygen vacancies in amorphous In–Ga–Zn oxide (In:Ga:Zn = 2:1:1)", "cell": {"name": "cell 3, site 140", "atoms_with_no_defect": "In36 Ga18 Zn18 O99", "side_Å": 13.0, "film's_density_g/cm³": 6.1}, "charge": "0", "metals_about_the_vacant_site_in_the_perfect_film": "GaZn2", "atoms_within_4_Å_of_the_defect_or_described_below,_by_their_numbers_in_this_cell,_xyz_in_Å": "the vacant site: 0.00 0.00 0.00; Zn 67: 0.64 1.49 -0.07; Ga 38: -0.66 -0.09 -1.48; O 143: 2.56 0.98 -0.06; Zn 57: 2.58 -0.91 0.37; O 129: -2.39 -1.10 -1.21; O 155: 1.36 -2.10 1.49; O 132: -0.01 -1.57 -2.55; Zn 60: 0.00 -1.29 2.71; O 79: -1.31 -2.29 1.67; O 152: 0.69 2.61 1.64; O 99: -1.40 1.17 -2.71; Zn 55: -2.84 -1.61 0.69; O 108: 0.28 3.19 -1.04; O 109: -0.47 0.47 3.39; Ga 45: 0.25 -3.43 0.71; Ga 39: -1.25 2.90 -1.99; In 21: 1.48 1.27 3.21; Zn 54: -1.55 -2.77 -2.07; O 167: -2.26 2.53 1.83; O 131: 3.19 -2.15 -0.98", "O": "atom 79", "is": "the most changed O within 4 Å", "neighbours_(and_how_many_O_each_metal_has)": "Zn at 1.93 Å (4 O), Zn at 1.95 Å (4 O), In at 2.14 Å (6 O), Ga at 2.16 Å (5 O)", "from_the_defect_Å": 3.12, "in_the_perfect_film": "Zn at 1.88 Å (4 O), Zn at 1.89 Å (4 O), In at 2.09 Å (6 O)", "moved_from_there_Å": 0.32, "initial-state_shift_in_r²SCAN_eV": -0.21, "of_which_the_change_from_the_perfect_film_eV": 0.58, "absorption_in_the_perfect_film": {"cross-section_in_Mb_at_every_0.5_eV_from_528_eV": {"r²SCAN, whole hole": "0.00 0.00 0.00 0.00 0.01 0.04 0.09 0.16 0.30 0.43 0.56 0.69 0.81 0.85 0.77 0.72 0.73 0.80 0.90 1.01 0.93 0.79 0.78 0.76 0.60 0.48 0.44 0.40 0.41 0.39 0.33 0.26 0.24 0.25 0.26 0.25 0.24 0.26 0.28 0.31 0.32", "r²SCAN, half a hole": "0.00 0.00 0.00 0.02 0.04 0.08 0.13 0.21 0.29 0.38 0.51 0.64 0.77 0.82 0.77 0.74 0.78 0.83 0.99 1.10 1.06 1.07 1.14 1.01 0.80 0.69 0.60 0.59 0.58 0.50 0.38 0.32 0.32 0.33 0.31 0.29 0.29 0.30 0.32 0.34 0.34", "LAK, whole hole": "0.00 0.00 0.00 0.00 0.01 0.05 0.10 0.18 0.31 0.43 0.55 0.68 0.79 0.82 0.76 0.72 0.73 0.79 0.88 0.96 0.88 0.76 0.76 0.75 0.59 0.47 0.41 0.38 0.39 0.37 0.32 0.26 0.23 0.25 0.26 0.25 0.24 0.25 0.28 0.31 0.32"}, "peaks_in_eV_(and_Mb)": {"r²SCAN, whole hole": "534.4 (0.86), 537.5 (1.01)", "r²SCAN, half a hole": "534.5 (0.82), 537.5 (1.10), 539.0 (1.14)", "LAK, whole hole": "534.4 (0.82), 537.5 (0.97)"}, "edge_eV": {"r²SCAN, whole hole": 531.85, "r²SCAN, half a hole": 531.72, "LAK, whole hole": 531.77}, "mean_energy_eV": {"r²SCAN, whole hole": 538.31, "r²SCAN, half a hole": 538.62, "LAK, whole hole": 538.27}}, "absorption_with_the_defect": {"cross-section_in_Mb_at_every_0.5_eV_from_528_eV": {"r²SCAN, whole hole": "0.00 0.00 0.00 0.00 0.00 0.02 0.04 0.10 0.21 0.47 0.73 0.79 0.74 0.81 0.92 0.88 0.75 0.74 0.79 0.81 0.83 0.77 0.74 0.78 0.73 0.63 0.54 0.48 0.48 0.48 0.44 0.38 0.33 0.31 0.30 0.29 0.27 0.28 0.29 0.29 0.27", "r²SCAN, half a hole": "0.00 0.00 0.00 0.01 0.02 0.04 0.08 0.14 0.27 0.45 0.65 0.76 0.75 0.82 0.94 0.88 0.81 0.82 0.84 0.91 0.93 0.94 1.01 1.03 0.93 0.80 0.70 0.68 0.69 0.64 0.55 0.47 0.42 0.40 0.37 0.34 0.34 0.35 0.34 0.31 0.29", "LAK, whole hole": "0.00 0.00 0.00 0.00 0.01 0.02 0.05 0.11 0.24 0.50 0.73 0.76 0.71 0.80 0.91 0.85 0.73 0.74 0.76 0.76 0.78 0.73 0.71 0.74 0.70 0.60 0.52 0.47 0.46 0.46 0.42 0.37 0.33 0.30 0.30 0.28 0.27 0.28 0.30 0.29 0.27"}, "peaks_in_eV_(and_Mb)": {"r²SCAN, whole hole": "533.4 (0.79), 535.1 (0.93), 537.9 (0.83), 539.5 (0.78)", "r²SCAN, half a hole": "535.1 (0.94), 539.3 (1.04)", "LAK, whole hole": "533.3 (0.77), 535.1 (0.91), 537.9 (0.78), 539.5 (0.75), 547.1 (0.30)"}, "edge_eV": {"r²SCAN, whole hole": 532.1, "r²SCAN, half a hole": 531.93, "LAK, whole hole": 532.01}, "mean_energy_eV": {"r²SCAN, whole hole": 538.53, "r²SCAN, half a hole": 538.83, "LAK, whole hole": 538.51}}, "change_from_the_perfect_film_eV": {"edge": {"r²SCAN, whole hole": 0.25, "r²SCAN, half a hole": 0.21, "LAK, whole hole": 0.25}, "mean energy": {"r²SCAN, whole hole": 0.23, "r²SCAN, half a hole": 0.22, "LAK, whole hole": 0.24}}, "run_times": ["r²SCAN ground state, with core levels and field gradients, in VASP, 2 runs (170 to 171 atoms): 584 to 623 s each on 16 vCPUs (Intel Xeon).", "r²SCAN single point with a core hole, and its absorption at that density, in VASP, 2 runs (170 to 171 atoms): 1,974 to 2,588 s each on 16 vCPUs (AMD EPYC, Intel Xeon).", "r²SCAN single point with half a core hole, and its absorption at that density, in VASP, 2 runs (170 to 171 atoms): 2,128 to 2,276 s each on 16 vCPUs (Intel Xeon).", "LAK single point with a core hole, and its absorption at that density, in VASP, 2 runs (170 to 171 atoms): 2,641 to 3,111 s each on 16 vCPUs (AMD EPYC).", "LAK ground state, with core levels and field gradients, in VASP, 2 runs (170 to 171 atoms): 622 to 836 s each on 16 vCPUs (AMD EPYC)."]}